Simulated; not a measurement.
{"formula": "NiInIO6", "space_group": "P4_2nm", "property": "relaxed structure and formation energy", "method": {"name": "r²SCAN", "program": "our DFT code", "known_error": "On oxides and halides in our tests, it missed measured formation enthalpies by 0.07 eV per atom and volumes by 1% on average. Its competing phases and elements may have used any of our builds. Put on one zero, their energies agreed within 0.13 meV per atom in nine of ten, but about one magnetic run in fifty ended in another state."}, "notes": ["A learned potential took the relaxation's first steps, and DFT finished it. No distortion of lower symmetry was looked for, except any that an order of spins or orbitals brings, so the crystal may be unstable against one.", "The values with spin–orbit coupling rest on a further run, with no atom moved and the spins started along c. All the others leave it out. In our tests on six compounds, our DFT code and VASP differed by 0.01 eV per atom on average in the coupling's effect on the formation energy.", "The hull is built from a list of measured and predicted phases of these elements, in the same method. Most of those were relaxed by a learned potential and then loosely by DFT, which in a few left the potential's cell as it was.", "In our tests the cohesive energies of 22 transition metals missed by 0.4 eV per atom on average, and a compound carries its elements' errors in proportion.", "A label such as O1 counts that element's sites, in the structure's order.", "Our list of phases has no other structure of this formula, so none was compared.", "Its gap is called direct or indirect in the zone of the magnetic cell, which is twice as large as the crystal's primitive cell and folds its bands.", "r²SCAN can choose the wrong magnetic order, or give one to a crystal that really has none."], "caution": "Some of these results are doubtful; see the notes after them.", "values": {"formation_energy_eV_per_atom": -0.942, "energy_above_hull_meV_per_atom": 2, "cohesive_energy_eV_per_atom": 3.76, "band_gap_eV": 1.0, "gap_is_direct": false, "least_direct_gap_eV": 1.07, "density_g_per_cm3": 6.36, "volume_Å3_per_atom": 11.5, "magnetic_order": "antiferromagnetic", "kind_of_order_is_decided_in_this_method": true, "net_moment_μB_per_formula_unit": 0.0, "formation_energy_with_spin_orbit_eV_per_atom": -0.931, "band_gap_with_spin_orbit_eV": 1.0, "dimensions_of_bonding": 3, "is_polar": true, "nearest_neighbours_Å": {"I–O": 1.89, "Ni–O": 2.06, "In–O": 2.12}, "neighbours": {"Ni": "6 O (4 at 2.06 and 2 at 2.08 Å) [NiO₆ octahedron, angles 72 to 100°]", "In": "6 O (2 at 2.12, 2 at 2.13 and 2 at 2.16 Å) [InO₆ octahedron, angles 73 to 101°]", "I": "6 O at 1.89 Å [IO₆ octahedron, angles 80 to 97°]", "O1": "1 I at 1.89 Å, 1 Ni at 2.06 Å and 1 In at 2.12 Å", "O2": "1 I at 1.89 Å, 1 Ni at 2.06 Å and 1 In at 2.16 Å", "O3": "1 I at 1.89 Å, 1 Ni at 2.08 Å and 1 In at 2.13 Å"}, "shortest_distances_of_other_pairs_Å": {"Ni–In": 3.06}, "lowest_mixture_of_other_formulas": [{"formula": "Ni2In2O7", "space_group": "Fd-3m", "share_of_atoms": 0.489, "formation_energy_eV_per_atom": -1.361, "structure_is_by_analogy": true}, {"formula": "In(IO3)3", "space_group": "R-3", "share_of_atoms": 0.289, "formation_energy_eV_per_atom": -0.598, "structure_is_from": "the Materials Project"}, {"formula": "Ni(IO3)2", "space_group": "P2_1", "share_of_atoms": 0.2, "formation_energy_eV_per_atom": -0.526, "structure_is_from": "the Materials Project"}, {"formula": "O2", "space_group": "C2/m", "share_of_atoms": 0.022, "formation_energy_eV_per_atom": -0.028, "structure_is_from": "the Materials Project"}], "energy_above_that_mixture_meV_per_atom": 2}, "structure": {"cell": {"a": 4.716, "c": 9.305}, "sites": [["Ni", "2a", 0, 0, 0], ["In", "2a", 0, 0, 0.3293], ["I", "2a", 0, 0, 0.6655], ["O", "4c", 0.1821, 0.1821, 0.8217], ["O", "4c", 0.1924, 0.1924, 0.5162], ["O", "4c", 0.2162, 0.2162, 0.161]], "relaxed_in": "r²SCAN", "before_relaxation": {"source": "a calculated one from the Alexandria database", "space_group": "P4_2nm", "cell": {"a": 4.782, "c": 9.426}, "sites": [["Ni", "2a", 0, 0, 0], ["In", "2a", 0, 0, 0.3295], ["I", "2a", 0, 0, 0.6658], ["O", "4c", 0.1819, 0.1819, 0.8213], ["O", "4c", 0.1913, 0.1913, 0.5165], ["O", "4c", 0.2165, 0.2165, 0.1614]]}}, "notes_on_the_results": {"notes": ["Through its 6 O, Ni shares edges with 1 In and 1 I, and corners with 4 In and 4 I. Through its 6 O, In shares edges with 1 Ni and 1 I, and corners with 4 Ni and 4 I. Through its 6 O, I shares edges with 1 Ni and 1 In, and corners with 4 Ni and 4 In.", "The formation energy is relative to ferromagnetic fcc Ni, tetragonal In, solid I₂ and O₂ molecules.", "The relaxed crystal is itself among the listed phases, one from Alexandria.", "Without a U, the gap in r²SCAN of a compound with moments on an open d shell can be several times too narrow."]}, "run_times": {"relaxation_and_ground_state": ["The learned potential PET-OMat, first guess at the structure, which DFT may not use (18 atoms): 11 s on 4 vCPUs (Intel Xeon).", "Our DFT code, r²SCAN single point, 7 runs: from 8 s (18 atoms, 64 k-points, light settings) to 52 s (18 atoms, 192 k-points, spin-polarised) on 4 vCPUs, summing to 2.6 min.", "Our DFT code, r²SCAN single point, 6 runs (spin-polarised): from 8 s (36 atoms, 32 k-points, light settings) to 51 s (36 atoms, 96 k-points) on 16 vCPUs (AMD EPYC), summing to 1.9 min.", "Our DFT code, r²SCAN relaxation (18 atoms, 100 k-points, spin-polarised, 6 steps): 16 s on 16 vCPUs (AMD EPYC).", "Our DFT code, r²SCAN single point with band energies, 3 runs (36 atoms, spin-polarised): from 30 s (24 k-points, bands at 14 k-points) to 2.1 min (96 k-points, bands at 75 k-points) on 16 vCPUs (AMD EPYC), summing to 3.7 min.", "Our DFT code, r²SCAN+SOC single point with band energies (36 atoms, 24 k-points, bands at 14 k-points): 63 s on 16 vCPUs (AMD EPYC).", "Together these used 2.0 vCPU-hours."]}}